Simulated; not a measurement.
{"property": "adsorption energy", "adsorbate": "O", "adsorbate_name": "oxygen atom", "adsorbate_formula": "O", "surface": "bare TiN(111), ending in Ti", "series": ["Adsorption of single atoms on bare TiN(111), ending in Ti, changing the element", "Adsorption of OHx on bare TiN(111), ending in Ti, changing the number of H", "Adsorption of O on the bare close-packed faces of TiN, TaN and WC, changing the compound", "Adsorption of O on TiN(111), changing how the surface is ended"], "definition": "The energy of the slab with one adsorbate, less those of the relaxed clean slab and the free adsorbate, so that a negative one means binding. It has no zero-point, thermal or spin–orbit term.", "method": "Plane-wave PAW DFT, with a dipole correction and Gaussian smearing of 0.2 eV, extrapolated to none. r²SCAN+rVV10 relaxed the slabs at a cutoff of 570 eV with a shifted 2×2 mesh, and their energies are single points with a shifted 3×3 mesh. rev-vdW-DF2, vdW-DF2 and RPBE each relaxed the lowest structure and its references again, with no search of its own (so a looser form may be lower in it) and with the slab scaled to its own lattice, at 510 eV (570 for vdW-DF2). The free adsorbate is in a box, at Γ with 0.01 eV of smearing. The DFT code's cutoffs are the middle of a smooth edge, and its single points have its search for lower electronic states. Its runs with the adsorbate are spin-polarised, with a free moment.", "slab": "The slab was cut from the bulk crystal, with 7 atomic layers, of which 4 are Ti. The lowest 3 are held at the bulk's places. A held layer of O covers its back. Its cell has 48 Ti, 36 N and 12 O, and one adsorbate on one side, which is 1.08 per nm².", "search": "The learned potential PET-MAD with D3 and another learned potential proposed poses from 128 starts and 8 further moves. DFT took a few steps in 2 trials, and went on to relax 2. The search didn't look for reactions with the surface or for sites beneath it, which may lie lower. Starts were put in contact, so a barrier may lie between the gas and a structure here.", "known_errors": "Against 5 measured energies of small molecules on RuO₂, IrO₂ and TiN, r²SCAN+rVV10 failed our check. It missed them by 0.47 eV on average (41% of their mean), mostly binding too strongly. The other methods' errors in the energies were 31% in rev-vdW-DF2, 17% in vdW-DF2 and 36% in RPBE. Against the RPA on its own structures, on Cu, Ru, Mo and TiN, r²SCAN+rVV10 bound molecules more strongly by 0.42 eV on average (44%, in 38 cases), and atoms and radicals by 0.45 eV (12%, in 17). rev-vdW-DF2 did so by 21% and 13%. In 70 random cases, two searches that were at least as thorough as this one differed by over 0.05 eV in five (by up to 1.2 eV, or about 50%), and in a sixth only one of them found a minimum with the molecule whole. So a lower structure is missed in a few per cent or more. In 25 cases, 1.3 to 2 times the area moved the energy by 0.02 eV on average (1%), and 0.19 at most. On ten metallic faces two more held layers moved CO's and O's energies by 0.06 eV on average (2%), and by 0.13 at most.", "notes": ["This slab's lowest state is magnetic in r²SCAN+rVV10, and more weakly so in RPBE, which wasn't checked against a measurement.", "That magnetism lowers the clean slab by 0.7 eV in r²SCAN+rVV10, which is probably much exaggerated."], "adsorption_energy_eV": {"r²SCAN+rVV10": -8.59, "rev-vdW-DF2": -8.75, "vdW-DF2": -8.53, "RPBE": -8.01}, "the_same_from_half_of_O2_eV": {"r²SCAN+rVV10": -5.76, "rev-vdW-DF2": -5.67, "vdW-DF2": -5.84, "RPBE": -5.11}, "in_r²SCAN+rVV10": {"geometry": {"about": "A bond here is a distance within 0.4 Å of the sum of two covalent radii, or 0.3 Å with H.", "binding": "It is bonded to 3 Ti of the surface, in a hollow with no atom of the next layer beneath it.", "bonds_to_the_surface": {"adsorbate O to surface Ti (which had 3 N among its neighbours)": {"ang": [1.96, 1.96, 1.97], "bond_index_ICOBI": [0.61, 0.61, 0.59]}}, "height_of_its_lowest_O_over_the_outermost_Ti_ang": 1.11, "largest_move_in_the_slab_but_for_H_ang": {"Ti": 0.09}, "shortest_distance_to_its_periodic_images_ang": 10.35}, "parts_of_the_energy_eV": {"straining_the_slab": 0.16, "joining_the_two_in_those_shapes": -8.75}, "rVV10's_term_within_the_whole_eV": -0.08, "bader_charges_e": {"net_on_the_adsorbate's_atoms": -1.28, "at_its_closest_bonds_before_and_after": {"surface Ti (which had 3 N among its neighbours)": [1.04, 1.32]}}, "work_function_clean_and_covered_eV": [4.57, 4.53], "d_band_centre_of_the_clean_site_from_the_fermi_level_eV": {"Ti": 1.07}, "moments_muB": {"free_adsorbate": 2.0, "clean_slab": 9.29, "slab_with_the_adsorbate": 7.25, "of_which_on_the_adsorbate_by_hirshfeld": 0.04, "sum_of_the_slab's_atoms'_sizes_clean_and_covered": [11.3, 8.7]}, "vibrations": {"about": "Harmonic and unscaled. The slab is fixed but for atoms bonded to the adsorbate (unless 6.5 or more times as heavy as their partner), so some modes are partly the slab's. The zero-point change is with all of it fixed. The adsorbed list has only modes with over 12% of their kinetic energy on the adsorbate. Modes against the surface are rough, and those under 100 cm⁻¹ aren't listed.", "adsorbed_per_cm": [551], "change_of_zero_point_energy_on_adsorption_eV": 0.07}, "other_relaxed_structures": [{"binding": "It is bonded to 3 Ti of the surface, in a hollow with an atom of the next layer beneath it.", "closest_bonds": ["adsorbate O to surface Ti (which had 3 N among its neighbours), 1.97 Å", "adsorbate O to surface Ti (which had 3 N among its neighbours), 1.97 Å"], "energy_from_the_same_zero_eV": -8.26}], "structure": {"about": "In Å, from the slab's nearest atom, with z along the outward normal.", "cell_ang": [[10.347, 0.0, 0.0], [-5.174, 8.961, 0.0], [0.0, 0.0, 25.0]], "adsorbate": ["O -0.84 1.43 1.04"], "nearest_atoms_of_the_slab": ["Ti 0.00 0.00 0.00", "Ti -2.50 1.44 0.00", "Ti 0.00 2.88 0.00", "N -1.70 -0.06 -1.20", "N -1.70 2.93 -1.20", "N 0.89 1.43 -1.20", "Ti -0.84 1.43 -2.41", "Ti -2.57 -1.57 -0.09", "Ti 2.64 1.44 -0.10", "Ti -2.57 4.44 -0.10"]}}, "as_the_other_functionals_relaxed_it": {"rev-vdW-DF2": {"lattice_longer_by_percent": 0.1, "bond_from_its_O_to_Ti_ang": 1.97}, "vdW-DF2": {"lattice_longer_by_percent": 2.5, "bond_from_its_O_to_Ti_ang": 2.0}, "RPBE": {"lattice_longer_by_percent": 1.2, "bond_from_its_O_to_Ti_ang": 1.99}}, "orbital_levels_from_the_vacuum_eV": {"about": "An empty level within 1.2 eV of the vacuum is left out.", "r²SCAN+rVV10": {"free_adsorbate": {"highest_filled": -7.89, "lowest_empty": -5.43}}}, "runs_below": "They are those on the slab with its adsorbate, and any that ran out of memory. The references' had like inputs, and are left out with their warnings. The first steps were stopped after six on purpose, which the DFT code can call a failure.", "run_times": ["relaxations with a learned potential, and not DFT (97 atoms): 6 s on one shared H100.", "search for poses with the learned potential PET-MAD-S 1.6.0 and D3 (97 atoms): 177 s on 16 vCPUs (Intel Xeon).", "r²SCAN+rVV10 first steps from several poses in the DFT code (97 atoms): 656 s on 8 vCPUs (AMD EPYC).", "r²SCAN+rVV10 forces at displaced structures, for vibrations, in the DFT code (97 atoms): 5,611 s on 8 vCPUs (AMD EPYC).", "r²SCAN+rVV10 single point, 2 runs (97 atoms): 950 to 1,195 s each on 16 vCPUs (AMD EPYC).", "rev-vdW-DF2 relaxation (97 atoms): 257 s on 8 vCPUs (AMD EPYC).", "rev-vdW-DF2 single point (97 atoms): 500 s on 16 vCPUs (AMD EPYC).", "vdW-DF2 relaxation (97 atoms): 534 s on 8 vCPUs (AMD EPYC).", "vdW-DF2 single point (97 atoms): 774 s on 16 vCPUs (AMD EPYC).", "RPBE relaxation (97 atoms): 263 s on 8 vCPUs (AMD EPYC).", "RPBE single point (97 atoms): 512 s on 16 vCPUs (AMD EPYC)."]}